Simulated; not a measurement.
{"formula": "Sn2Nb2O7", "space_group": "C2/m", "property": "band gap", "method": {"name": "HSE06, without phonons or spin–orbit coupling, but for the values that name the coupling", "program": "dft", "known_error": "In our tests on 25 oxides of early transition metals to which it gave 2 to 4 eV, HSE06 missed the measured gap, mostly an edge of absorption, by 0.4 eV on average, and was usually too wide."}, "notes": ["HSE06's band edges were sought on its k-mesh, at points where the ground state's bands lie at or near their edges, and where its own levels pointed to a narrower gap. So a place that symmetry doesn't fix is usually taken from those bands, and is only rough.", "The change that spin–orbit coupling makes to the gap is from HSE06 made self-consistent with it.", "Coordinates of k are in the reciprocal axes of the conventional cell."], "structure": {"cell": {"a": 8.043, "b": 7.209, "c": 5.433, "beta": 93.94}, "sites": [["Sn", "4g", 0, 0.2641, 0], ["Nb", "4i", 0.2417, 0, 0.5007], ["O", "2c", 0, 0, 0.5], ["O", "4i", 0.3871, 0, 0.7972], ["O", "8j", 0.1977, 0.3111, 0.7021]], "relaxed_in": "r²SCAN", "starting_structure": "a calculated one from the Alexandria database"}, "values": {"band_gap_eV": 2.52, "gap_type": "indirect", "valence_top_at": "zone-boundary point k = (0, 0, 0.5)", "conduction_bottom_at": "near k = (0.38, 0, 0.2)", "least_direct_gap_eV": 2.75, "least_direct_gap_at": "near k = (0.41, 0, 0.35)", "band_gap_with_spin_orbit_eV": 2.52, "least_direct_gap_with_spin_orbit_eV": 2.73}, "measured": ["Measured on Sn2Nb2O7 (pyrochlore, Fd-3m): band gap 2.4 eV.", "Measured on Nb2Sn2O7 (Fd-3m): band gap 2.3 eV (powder, diffuse reflectance absorption edge)."], "ground_state": {"method": "r²SCAN", "program": "dft", "energy_above_hull_meV_per_atom": 100, "band_gap_eV": 1.92, "band_gap_with_spin_orbit_eV": 1.91, "magnetic_order": "none"}, "run_times": {"this_property": ["HSE06 single point with band energies, 2 runs (11 atoms): 12 s (3×3×3 k-mesh, bands at 3 k-points) and 18 s (75 k-points, bands at 6 k-points) on 16 vCPUs (AMD EPYC).", "HSE06+SOC single point with band energies (11 atoms, 3×3×3 k-mesh, bands at 3 k-points): 50 s on 16 vCPUs (AMD EPYC).", "Together these used 21 vCPU-minutes."]}}